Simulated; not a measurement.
{"formula": "PdAg2Au2", "space_group": "P-1", "property": "band gap", "method": {"name": "HSE06, without phonons or spin–orbit coupling", "program": "our DFT code", "known_error": "In our tests HSE06 closed several narrow gaps, of up to 0.3 eV, and an optical one of 0.75 eV. A zero can also be false where the real crystal has a lower symmetry."}, "values": {"band_gap_eV": 0.0, "band_gap_with_spin_orbit_eV": null}, "structure": {"cell": {"a": 4.974, "b": 5.535, "c": 6.874, "alpha": 105.91, "beta": 111.17, "gamma": 89.72}, "sites": [["Pd", "2i", 0.1826, 0.4452, 0.1962], ["Ag", "2i", 0.2153, 0.3492, 0.6], ["Ag", "2i", 0.4132, 0.7476, 0.9994], ["Au", "2i", 0.0161, 0.9439, 0.1979], ["Au", "2i", 0.3851, 0.8393, 0.5962]], "relaxed_in": "r²SCAN", "starting_structure": "a calculated one from the Alexandria database"}, "ground_state": {"method": "r²SCAN", "program": "our DFT code", "energy_above_hull_meV_per_atom": 17, "band_gap_eV": 0.0, "band_gap_with_spin_orbit_eV": 0.0, "magnetic_order": "none"}, "repeats": [{"of": "relaxation and ground state", "report": ["Where the record gives no value, any figure that this repeat has for it isn't a value either.", "VASP relaxed PdAg₂Au₂ again in r²SCAN, from our DFT code's structure but with its own starting spins, with VASP's own PAW files and energies of the elements. Our DFT code's values are in brackets.", "It has space group P-1, with a = 4.981 Å (4.974 Å), b = 5.520 Å (5.535 Å), c = 6.895 Å (6.874 Å), α = 105.93° (105.91°), β = 111.21° (111.17°), γ = 89.78° (89.72°), and no atom shifted by more than 0.004 Å within the cell.", "Formation energy: −0.094 eV per atom (−0.096).", "Volume: 16.90 Å³ per atom (16.88).", "Gap in HSE06: 0.00 eV (0.00).", "Gap in r²SCAN: 0.00 eV (0.00)."], "run_times": {"this_calculation": ["The learned potential PET-OMat, finite-difference Hessian to precondition DFT's relaxation, 2 runs (10 atoms): 8 to 14 s each on 4 vCPUs.", "Our DFT code, HSE06 single point with band energies (10 atoms, 8 k-points, bands at 3 k-points): 9 s on 16 vCPUs (AMD EPYC)."]}}], "notes_on_the_results": {"notes": ["HSE06 with spin–orbit coupling wasn't run, since so plain a metal would have no gap with it either."]}, "run_times": {"this_property": ["Our DFT code, HSE06 single point with band energies (10 atoms, 96 k-points, bands at 12 k-points): 48 s on 16 vCPUs (AMD EPYC)."]}}